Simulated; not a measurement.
{"formula": "Ag3AuSeS", "space_group": "I2_13", "property": "point defect", "of": {"defect": "interstitial H"}, "method": {"name": "HSE06 supercell at one k-point, with the atoms held where r²SCAN left them after a search in PBEsol, and corrected for its size", "program": "VASP 6.6.1, with our DFT code for the band gap and the permittivities, and pydefect 0.10.1 for the correction", "known_error": "Hydrogen's levels were 0.09 eV from measured ones on average in eight semiconductors."}, "notes": ["Charges from +1 to −1 were calculated, in a supercell of 48 atoms whose images lie 9.9 Å apart. There, at one mean-value k-point, away from Γ, VASP relaxed twelve defect structures with PBEsol, and then, with r²SCAN, the best at each charge that the defect held. A relaxation stops, often at its first step in the second functional, once it is predicted to gain under 4 meV more in the first or 8 meV in the second, and that gain is counted. One that runs out of steps may have up to 50 meV left. The size correction (after Kumagai and Oba) uses a static permittivity of 21, from our DFT code's perturbation theory with r²SCAN. That functional gives this crystal a direct gap of only 0.49 eV, so the permittivity is a rough one, from a coarse k-mesh that avoids the points of high symmetry.", "Only its likeliest places were calculated, so a lower one may have been missed. Only the nearest neighbours are listed, so longer bonds may be left out.", "A shallow level's depth isn't the hybrid's own, since the model takes its mass and permittivity from the study in r²SCAN.", "The remaining notes are on the crystal's structure and ground state.", "r²SCAN puts Cu's and Ag's filled d levels too high, so such a compound's gap is typically 0.6 to 1.1 eV too narrow, and can close."], "caution": "Some of these results are doubtful; see the notes after them.", "structure": {"cell": {"a": 9.905}, "sites": [["Ag", "12b", 0.3694, 0, 0.25], ["Ag", "12b", 0.8633, 0, 0.25], ["Au", "8a", 0.1245, 0.1245, 0.1245], ["Se", "8a", 0.4808, 0.4808, 0.4808], ["S", "8a", 0.2622, 0.2622, 0.2622]], "relaxed_in": "r²SCAN", "starting_structure": "a calculated one from the Materials Project"}, "values": {"host_band_gap_eV": 1.0, "stable_charges": [1, 0], "transition_levels": [{"charges": "+1/0", "above_valence_band_eV": 1.0, "below_conduction_band_eV": 0.0, "kind": "shallow donor"}]}, "ground_state": {"method": "r²SCAN", "program": "our DFT code", "energy_above_hull_meV_per_atom": 5, "magnetic_order": "none"}, "notes_on_the_results": {"notes": ["VASP then ran HSE06 on three of the defect's structures and on the perfect cell, with the atoms held. Those are the states that were stable in r²SCAN or might become so, and the hybrid hasn't tested any other charge. The valence-band top is the perfect cell's highest level, moved by r²SCAN's step from its k-point to the true top, and the gap of 1.0 eV is HSE06's by our DFT code. These values leave out spin–orbit coupling, which widens the ground state's gap by 0.02 eV.", "As the Fermi level rises through the gap, the defect's charge goes from +1 to 0. (+1/0) is shallow: no deeper state of its electron was found, and a hydrogen-like model with a calculated band mass of 0.22 free-electron masses binds it by under 0.01 eV. No negative state was found to be stable in the gap (though the crossing (+1/−1) lies only 0.24 eV inside the conduction band).", "Counting from the valence-band top, the study from r²SCAN's energies, in the same gap, has (+1/0) shallow, under 0.01 eV from the conduction-band bottom by a hydrogen-like model.", "At a charge of +1, it has 1 S at 1.39 Å.", "In HSE06 some of the charge is in a band at a charge of 0, so that state is left out.", "These further numbers aren't settled. A state at a charge of 0 isn't counted, since some of the charge is in a band. If it is counted, then by HSE06's own states, at +1, 0 and −1, (+1/0) lies 0.47 eV inside the conduction band. The energy of so spread an electron depends on the cell. At its one k-point, the perfect crystal's lowest empty level lies 0.72 eV above the conduction-band bottom, and the electron gains up to 0.13 eV by exchange with itself."]}, "run_times": {"this_property": ["Our DFT code, HSE06 single point with band energies (24 atoms, 32 k-points, bands at 1 k-point): 2.5 min on 32 vCPUs (Intel Xeon).", "Our DFT code, r²SCAN single point with band energies (24 atoms, 32 k-points, bands at 4 k-points): 40 s on 4 vCPUs (Intel Xeon).", "Our DFT code, r²SCAN DFPT permittivity and Born charges with their ground state (24 atoms, 3×3×3 k-mesh): 20 min on 16 vCPUs (Intel Xeon).", "Our DFT code, r²SCAN DFPT Γ-point phonons with their ground state (24 atoms, 3×3×3 k-mesh): 68 min on 16 vCPUs (AMD EPYC).", "pydefect, finite-size charge corrections, 14 runs: 2 to 3 s each on 4 vCPUs, summing to 32 s.", "Its runs, timed or not, include those on the perfect crystal, and the semilocal search for the defect's structures."]}}